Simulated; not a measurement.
{"formula": "Ti8C3ON4", "space_group": "R-3m", "property": "relaxed structure and formation energy", "method": {"name": "r²SCAN", "program": "dft", "known_error": "On compounds other than oxides and halides in our tests, it missed measured formation enthalpies by 0.06 eV per atom and volumes by 1.6% on average. Its competing phases and elements may have used any of our builds. Put on one zero, their energies agreed within 0.13 meV per atom in nine of ten, but about one magnetic run in fifty ended in another state."}, "notes": ["A learned potential took the relaxation's first steps, and DFT finished it. No distortion of lower symmetry was looked for, except any that an order of spins or orbitals brings, so the crystal may be unstable against one.", "The hull is built from a list of measured and predicted phases of these elements, in the same method. Most of those were relaxed by a learned potential and then loosely by DFT, which in a few left the potential's cell as it was.", "In our tests the cohesive energies of 22 transition metals missed by 0.4 eV per atom on average, and a compound carries its elements' errors in proportion.", "The states at the Fermi level are averaged over about 0.1 eV.", "A label such as Ti1 counts that element's sites, in the structure's order.", "The formation energy is relative to ω-Ti (lower in r²SCAN than its usual form), graphite, O₂ molecules and N₂ molecules.", "Our list of phases has no other structure of this formula, so none was compared."], "values": {"formation_energy_eV_per_atom": -1.726, "energy_above_hull_meV_per_atom": 15, "cohesive_energy_eV_per_atom": 6.87, "band_gap_eV": 0.0, "states_at_fermi_level_per_eV_per_atom": 0.34, "unenhanced_sommerfeld_coefficient_mJ_per_K2_per_mol_of_atoms": 0.8, "density_g_per_cm3": 5.23, "volume_Å3_per_atom": 9.75, "magnetic_order": "none", "dimensions_of_bonding": 3, "is_polar": false, "nearest_neighbours_Å": {"Ti–N": 2.08, "Ti–C": 2.12, "Ti–O": 2.19}, "neighbours": {"Ti1": "3 C at 2.13 Å and 3 N at 2.14 Å [TiC₃N₃ octahedron]", "Ti2": "3 N (1 at 2.08 and 2 at 2.15 Å), 2 C at 2.12 Å and 1 O at 2.19 Å [TiN₃C₂O octahedron]", "C": "6 Ti (4 at 2.12 and 2 at 2.13 Å)", "O": "6 Ti at 2.19 Å", "N1": "6 Ti at 2.08 Å", "N2": "6 Ti (2 at 2.14 and 4 at 2.15 Å)"}, "shortest_distances_of_other_pairs_Å": {"Ti–Ti": 2.92}, "lowest_mixture_of_other_formulas": [{"formula": "Ti6C2ON3", "space_group": "C2/m", "share_of_atoms": 0.75, "formation_energy_eV_per_atom": -1.819, "structure_is_from": "Alexandria"}, {"formula": "Ti2CN", "space_group": "I4_1/amd", "share_of_atoms": 0.25, "formation_energy_eV_per_atom": -1.506, "structure_is_from": "our own calculations"}], "energy_above_that_mixture_meV_per_atom": 15}, "structure": {"cell": {"a": 6.047, "c": 14.774}, "sites": [["Ti", "6c", 0, 0, 0.2498], ["Ti", "18h", 0.1608, 0.8392, 0.0823], ["C", "9d", 0.5, 0, 0.5], ["O", "3b", 0, 0, 0.5], ["N", "3a", 0, 0, 0], ["N", "9e", 0.5, 0, 0]], "relaxed_in": "r²SCAN", "before_relaxation": {"source": "a calculated one from the Alexandria database", "space_group": "R-3m", "cell": {"a": 6.073, "c": 14.829}, "sites": [["Ti", "6c", 0, 0, 0.2498], ["Ti", "18h", 0.1609, 0.8391, 0.0824], ["C", "9d", 0.5, 0, 0.5], ["O", "3b", 0, 0, 0.5], ["N", "3a", 0, 0, 0], ["N", "9e", 0.5, 0, 0]]}}, "notes_on_the_results": {"notes": ["Through its 3 C and 3 N, Ti1 shares edges with 12 Ti, and corners with 6 Ti (Ti–C/N–Ti 180°). Through its 2 C, 1 O and 3 N, Ti2 shares edges with 12 Ti, and corners with 6 Ti (Ti–N/C/O–Ti 180°).", "No lower state came from starting with parallel spins."]}, "run_times": {"relaxation_and_ground_state": ["The learned potential PET-MAD, first guess at the structure, which DFT may not use (16 atoms): 10 s on 4 vCPUs (Intel Xeon).", "r²SCAN single point, 4 runs (16 atoms): from 10 s (6×6×6 k-mesh, light settings) to 17 s (6×6×6 k-mesh, spin-polarised, light settings) on 4 vCPUs (AMD EPYC), summing to 57 s.", "r²SCAN single point (16 atoms, 11×11×11 k-mesh): 12 s on 16 vCPUs (AMD EPYC).", "r²SCAN relaxation, 2 runs (16 atoms): 9 s (6×6×6 k-mesh, 6 steps) and 17 s (11×11×11 k-mesh, 4 steps) on 16 vCPUs (AMD EPYC).", "r²SCAN single point with band energies (16 atoms, 7×7×7 k-mesh, bands at 162 k-points): 10 s on 16 vCPUs (AMD EPYC).", "Together these used 17 vCPU-minutes."]}}